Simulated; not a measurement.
{"formula": "Ag2V4O11", "space_group": "C2/m", "property": "Seebeck coefficient against doping and temperature", "of": {"carriers": "electrons"}, "method": {"name": "Boltzmann equation at a constant relaxation time, on HSE06's bands with spin–orbit coupling, as our own script fitted them to its levels and r²SCAN's", "program": "The DFT code and BoltzTraP2 26.3.1", "known_error": "In our tests on 16 doped crystals with gaps under 1 eV in r²SCAN, it missed 66 measured coefficients by 20 μV/K in the median, and nine in ten by under 70."}, "notes": ["BoltzTraP2 interpolated the bands from 216 k-points that symmetry leaves distinct, and misses further points near the edges by about 1 meV.", "Each mass is that of one parabolic band with as many electrons and the same conductivity or Seebeck coefficient.", "While one sign of carrier conducts, the coefficient depends on how the relaxation time changes with energy, and not on its length. The second set of values has scattering in proportion to the density of states, which in doped crystals missed measurements by more, nearly always falling short, and sometimes had the wrong sign.", "The highest power factor is sought among the dopings of 10¹⁷ to 10²¹ per cm³ that give the coefficient the carriers' own sign, and leave the Fermi level within 0.5 eV of the gap.", "Doping only moves the Fermi level in the static crystal's bands, which is crude at 10²¹ per cm³. Phonon drag and polarons are left out, and whether the crystal can be so doped or so heated isn't calculated.", "The remaining notes are on the crystal's structure and ground state.", "r²SCAN puts Cu's and Ag's filled d levels too high, so such a compound's gap is typically 0.8 to 1.5 eV too narrow, and can close."], "caution": "Some of these results are doubtful; see the notes after them.", "structure": {"cell": {"a": 15.271, "b": 3.542, "c": 9.449, "beta": 127.24}, "sites": [["Ag", "4i", 0.1172, 0, 0.7261], ["V", "4i", 0.1461, 0, 0.15], ["V", "4i", 0.3663, 0, 0.5776], ["O", "2a", 0, 0, 0], ["O", "4i", 0.1652, 0, 0.4092], ["O", "4i", 0.1782, 0, 0.0172], ["O", "4i", 0.3187, 0, 0.3584], ["O", "4i", 0.3465, 0, 0.7819], ["O", "4i", 0.5005, 0, 0.3119]], "relaxed_in": "r²SCAN", "starting_structure": "a measured one from the Crystallography Open Database"}, "values": {"net_doping_per_cm3": [1e+18, 1e+19, 1e+20, 1e+21], "seebeck_coefficient_microvolt_per_K": {"300 K": [-633, -435, -238, -61], "600 K": [-691, -493, -294, -97], "900 K": [-718, -520, -321, -119]}, "seebeck_coefficient_with_scattering_by_density_of_states_microvolt_per_K": {"300 K": [-614, -416, -222, -83], "600 K": [-700, -502, -306, -127], "900 K": [-741, -543, -345, -149]}, "seebeck_coefficient_by_axis_microvolt_per_K": {"best conducting": {"300 K": [-638, -440, -244, -67], "600 K": [-698, -500, -301, -102], "900 K": [-724, -526, -327, -122]}, "second": {"300 K": [-598, -400, -199, 35], "600 K": [-626, -427, -225, 14], "900 K": [-640, -441, -239, -3]}, "third": {"300 K": [-603, -405, -210, 6], "600 K": [-642, -443, -242, -6], "900 K": [-650, -455, -254, -20]}}, "conductivity_over_relaxation_time_1e18_per_ohm_m_s": {"300 K": [0.016, 0.16, 1.6, 13], "600 K": [0.015, 0.15, 1.4, 13], "900 K": [0.013, 0.13, 1.3, 12]}, "conductivity_over_relaxation_time_by_axis_1e18_per_ohm_m_s": {"best conducting": {"300 K": [0.042, 0.42, 4.2, 38], "600 K": [0.039, 0.39, 3.9, 37], "900 K": [0.038, 0.38, 3.7, 35]}, "second": {"300 K": [0.0068, 0.068, 0.64, 2.3], "600 K": [0.004, 0.04, 0.38, 1.6], "900 K": [0.0027, 0.026, 0.25, 1.2]}, "third": {"300 K": [0.00012, 0.0012, 0.011, 0.062], "600 K": [8e-05, 0.0008, 0.0076, 0.041], "900 K": [5.7e-05, 0.00057, 0.0054, 0.03]}}, "undoped_seebeck_coefficient_microvolt_per_K": {"900 K": -520}, "undoped_seebeck_coefficient_with_scattering_by_density_of_states_microvolt_per_K": {"900 K": -899}, "undoped_seebeck_coefficient_by_axis_microvolt_per_K": {"best conducting": {"900 K": -687}, "second": {"900 K": 970}, "third": {"900 K": -762}}, "undoped_conductivity_over_relaxation_time_1e18_per_ohm_m_s": {"900 K": 0.00013}, "undoped_conductivity_over_relaxation_time_by_axis_1e18_per_ohm_m_s": {"best conducting": {"900 K": 0.00033}, "second": {"900 K": 4e-05}, "third": {"900 K": 1.8e-05}}, "undoped_carriers_of_each_sign_per_cm3": {"900 K": 7000000000000000.0}, "fermi_level_above_the_conduction_band_bottom_eV": {"300 K": [-0.14, -0.08, -0.01, 0.1], "600 K": [-0.31, -0.2, -0.07, 0.1], "900 K": [-0.51, -0.33, -0.14, 0.09]}, "conductivity_mass_in_electron_masses": {"300 K": [1.7, 1.7, 1.8, 2.1], "600 K": [1.9, 1.9, 2.0, 2.2], "900 K": [2.1, 2.1, 2.1, 2.3]}, "seebeck_mass_in_electron_masses": {"300 K": [2.9, 2.9, 2.8, 2.1], "600 K": [2.3, 2.3, 2.3, 1.7], "900 K": [1.9, 1.9, 1.9, 1.5]}, "highest_power_factor_over_relaxation_time_1e10_W_per_m_K2_s": {"300 K": 10, "600 K": 17, "900 K": 21}, "doping_at_that_power_factor_per_cm3": {"300 K": 2e+20, "600 K": 4e+20, "900 K": 5e+20}, "seebeck_coefficient_at_that_power_factor_microvolt_per_K": {"300 K": -170, "600 K": -179, "900 K": -184}, "gap_of_these_bands_eV": 1.87}, "ground_state": {"method": "r²SCAN", "program": "dft", "energy_above_hull_meV_per_atom": 4, "magnetic_order": "none"}, "notes_on_the_results": {"notes": ["The bands are r²SCAN's, corrected by a fit to HSE06's own levels at 41 k-points. Near the edges the fit misses a point that is left out of it by about 2 meV, on average.", "The bands have a gap of 1.87 eV, against a gap of 0.80 eV in r²SCAN with spin–orbit coupling.", "Within 0.3 eV of their bottom, the conduction bands have minima at the zone-boundary point k = (0, 0, 0.5) (one valley). Here k is in the reciprocal axes of the conventional cell. Valleys with a barrier of under 15 meV between them count as one.", "The undoped values hang on the gap, and the coefficient above all on the assumption that electrons and holes have the same relaxation time. At 900 K they hold only for a perfect crystal, since a real one's defects can outnumber so few carriers. At 900 K the coefficient can be tens of μV/K off, since the sums count no state over 18 kT from the Fermi level. At 300 and 600 K the gap is too wide for the sums to give them.", "The values without an axis are for grains of all orientations side by side. In so low a symmetry the axes are the conductivity's principal ones, which are found anew at each doping and temperature. It can conduct under 5% as well along the second and along the third as it does at best, so the coefficient there is of little use."]}, "run_times": {"this_property": ["r²SCAN+SOC single point with band energies, 5 runs (17 atoms, 96 k-points): from 16 s (bands at 2 k-points) to 45 s (bands at 97 k-points) on 16 vCPUs (AMD EPYC), summing to 2.5 min.", "Gaussian-process model of a hybrid's correction to the bands, 3 runs: 1 s each on 4 vCPUs (AMD EPYC), summing to 3 s.", "HSE06+SOC single point with band energies, 3 runs (17 atoms, 24 k-points, light settings): from 2.2 min (bands at 9 k-points) to 2.5 min (bands at 12 k-points) on 16 vCPUs (AMD EPYC), summing to 7.1 min.", "BoltzTraP2, band interpolation and Boltzmann transport (17 atoms, 9 bands, 216 irreducible k-points): 4 s on 4 vCPUs (AMD EPYC).", "BoltzTraP2, band interpolation and search for valleys (17 atoms, 9 bands, 216 irreducible k-points): 3 s on 4 vCPUs (AMD EPYC).", "Together these used 2.6 vCPU-hours."]}}